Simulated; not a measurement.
{"formula": "LaAu9Ga3", "space_group": "C2/m", "property": "electric field gradients and quadrupole couplings", "method": {"name": "r²SCAN", "program": "dft", "known_error": "These runs use's own PAW data, which differ from the ground state's."}, "notes": ["The gradients are for atoms at rest. Vzz is the tensor's principal value of largest size. A coupling is the size of eQVzz/h, for the isotope's tabulated quadrupole moment Q (Stone, IAEA, INDC(NDS)-0833, 2021). A site's number counts its element's sites in the structure's order.", "Spin–orbit coupling is left out, which can move the gradients at and beside Au. In our tests it moved some heavy elements' by next to nothing, and Bi's in Bi₂Se₃ by over half."], "caution": "Some of these results are doubtful; see the notes after them.", "values": {"sites": {"La": {"Vzz_1e21_V_per_m2": -1.66, "asymmetry": 0.85, "isotope": "139La", "quadrupole_coupling_size_MHz": 8.25, "highest_NQR_line_MHz": 1.63}, "Au1": {"Vzz_1e21_V_per_m2": 14.1, "asymmetry": 0.84, "Vzz_axis": "at 55° to its shortest bond (to Ga)", "isotope": "197Au", "quadrupole_coupling_size_MHz": 187, "highest_NQR_line_MHz": 104}, "Au2": {"Vzz_1e21_V_per_m2": -5.54, "asymmetry": 0.17, "Vzz_axis": "at 21° to its shortest bond (to Ga)", "isotope": "197Au", "quadrupole_coupling_size_MHz": 73.2, "highest_NQR_line_MHz": 36.8}, "Au3": {"Vzz_1e21_V_per_m2": -7.16, "asymmetry": 0.76, "Vzz_axis": "at 18° to its shortest bond (to Ga)", "isotope": "197Au", "quadrupole_coupling_size_MHz": 94.8, "highest_NQR_line_MHz": 51.7}, "Ga1": {"Vzz_1e21_V_per_m2": -8.83, "asymmetry": 0.06, "isotope": "69Ga", "quadrupole_coupling_size_MHz": 36.5, "highest_NQR_line_MHz": 18.3}, "Ga2": {"Vzz_1e21_V_per_m2": 1.81, "asymmetry": 0.77, "isotope": "69Ga", "quadrupole_coupling_size_MHz": 7.47, "highest_NQR_line_MHz": 4.09}}}, "structure": {"cell": {"a": 5.395, "b": 13.559, "c": 6.864, "beta": 106.53}, "sites": [["La", "2a", 0, 0, 0], ["Au", "2c", 0, 0, 0.5], ["Au", "8j", 0.069, 0.3922, 0.2147], ["Au", "8j", 0.1207, 0.1794, 0.3333], ["Ga", "2d", 0, 0.5, 0.5], ["Ga", "4e", 0.25, 0.25, 0]], "relaxed_in": "r²SCAN", "starting_structure": "a calculated one from the Alexandria database"}, "ground_state": {"method": "r²SCAN", "program": "dft", "energy_above_hull_meV_per_atom": 35, "magnetic_order": "none"}, "notes_on_the_results": {"notes": ["By Löwdin's projections in the DFT code, Au1's d orbitals hold 9.69 electrons, and dxy + dx²−y² − (dxz + dyz)/2 − dz² is +0.01, with z along the axis of Vzz; Au2's d orbitals hold 9.66 electrons, and dxy + dx²−y² − (dxz + dyz)/2 − dz² is +0.07, with z along the axis of Vzz; Au3's d orbitals hold 9.71 electrons, and dxy + dx²−y² − (dxz + dyz)/2 − dz² is +0.03, with z along the axis of Vzz. These counts move charge from anions to cations, so they compare only between sites with like neighbours, and to about 0.03 electron. A positive imbalance makes Vzz more positive, but uneven p orbitals, which aren't counted, often outweigh it.", "The gradient at Au1, Au2 and Au3 is less sure than the known error says. Those of linear gold(I) were 11 to 38% too small, and those of square-planar gold(III) up to 1.9 mm/s off, most of all where the measured one is near zero.", "At La, Ga1 and Ga2, a coarser mesh of k-points may change the gradient by up to a quarter, or by 0.04 × 10²¹ V/m² where it is small.", "Where the asymmetry is near 1, Vzz's sign and axis say little."]}, "run_times": {"this_property": ["r²SCAN single point with electric field gradients (13 atoms, 864 k-points): 84 s on 16 vCPUs (Intel Xeon).", "r²SCAN single point with electric field gradients on a coarser k-mesh as a check (13 atoms, 420 k-points): 55 s on 4 vCPUs (Intel Xeon).", "r²SCAN single point (13 atoms, 420 k-points): 22 s on 16 vCPUs (AMD EPYC).", "Together these used 32 vCPU-minutes."]}}